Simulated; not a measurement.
{"formula": "C34H28Cl4Cu2N2O8", "space_group": "P-1", "property": "orbital make-up of the electronic states", "method": {"name": "r²SCAN+rVV10, with Löwdin's projections of the states", "program": "our DFT code", "known_error": "In our tests on 61 crystals, our DFT code and VASP agreed within 0.05 eV on a centre and 1 point on a share nine times in ten, but another choice of orbitals often changes a share by 10 to 60% of itself, and typically moves a centre by 0.1 eV, or by 0.3 for an early metal's d and 0.7 for a metal's p."}, "notes": ["Our DFT code projects the states on free atoms' orbitals, made orthogonal by Löwdin's method, and our own script averages over energy, so counts and shares are approximate.", "A shell's centre is the mean energy of the middle 80% of its filled states, over all its element's atoms, and its marks are the means around their 10% and 90% points. Its count includes its share of the bonds, so a formally empty shell has one too.", "What a shell has below the lowest energy that is counted, as in the 2s bands of N, O and F, is left out, so its count can be short.", "Energies are from the valence-band top, and states are counted down to −12 eV. A shell may have gaps between its marks, so its centre is a mean and needn't be a level. Weight in a distant band can pull a mark far out, and the centre too.", "The shares of the highest filled and the lowest empty state are means over any states that are degenerate with them. Those within 0.3 eV can differ, since a flatter band nearby can outweigh that state.", "The rest of the states lies in shells that aren't named, such as most elements' outer s, or in no orbital, as between the atoms. Most metals' empty p shells aren't projected on, so their neighbours' counts and shares take in part of that weight.", "The remaining notes are on the crystal's structure and ground state.", "r²SCAN binds monovalent Cu in oxides too weakly against divalent Cu and the metal, by about 0.1 eV for each Cu atom in our test against measurement. So it makes Cu₂O unstable against CuO and Cu, though the real one is stable.", "Without a U, the gap in r²SCAN+rVV10 of a compound with moments on an open d shell can be several times too narrow.", "r²SCAN+rVV10 can choose the wrong magnetic order, or give one to a crystal that really has none."], "values": {"filled_shells": {"N 2p": {"electrons_per_atom": 3.2, "centre_eV": -4.86, "lower_mark_eV": -8.7, "upper_mark_eV": -1.6}, "H 1s": {"electrons_per_atom": 0.7, "centre_eV": -6.18, "lower_mark_eV": -9.8, "upper_mark_eV": -3.3}, "Cu 3d": {"electrons_per_atom": 9.2, "centre_eV": -2.38, "lower_mark_eV": -4.8, "upper_mark_eV": -0.7}, "C 2p": {"electrons_per_atom": 2.7, "centre_eV": -5.33, "lower_mark_eV": -9.7, "upper_mark_eV": -1.6}, "O 2p": {"electrons_per_atom": 4.7, "centre_eV": -4.32, "lower_mark_eV": -8.2, "upper_mark_eV": -1.5}, "Cl 3p": {"electrons_per_atom": 5.0, "centre_eV": -3.73, "lower_mark_eV": -6.8, "upper_mark_eV": -2.5}}, "shares_within_0.3_eV_of_the_valence_band_top_percent": {"Cu 3d": 65, "N 2p": 13, "O 2p": 10, "C 2p": 3, "H 1s": 1, "the rest": 7}, "shares_within_0.3_eV_of_the_conduction_band_bottom_percent": {"Cu 3d": 62, "O 2p": 29, "C 2p": 4, "the rest": 5}, "shares_of_the_highest_filled_state_percent": {"Cu 3d": 60, "N 2p": 15, "O 2p": 10, "C 2p": 4, "H 1s": 2, "the rest": 8}, "shares_of_the_lowest_empty_state_percent": {"Cu 3d": 62, "O 2p": 29, "C 2p": 4, "the rest": 5}}, "structure": {"cell": {"a": 9.615, "b": 9.602, "c": 10.558, "alpha": 91.33, "beta": 82.88, "gamma": 60.21}, "sites": [["N", "2i", 0.146, 0.4972, 0.4913], ["H", "2i", 0.0449, 0.7792, 0.7231], ["H", "2i", 0.051, 0.6821, 0.3748], ["H", "2i", 0.0605, 0.9733, 0.389], ["H", "2i", 0.0658, 0.6504, 0.113], ["H", "2i", 0.1336, 0.3329, 0.2096], ["H", "2i", 0.1566, 0.0849, 0.9685], ["H", "2i", 0.1549, 0.5866, 0.8775], ["H", "2i", 0.2155, 0.3139, 0.6104], ["H", "2i", 0.2062, 0.7448, 0.2436], ["H", "2i", 0.3703, 0.9786, 0.9056], ["H", "2i", 0.4076, 0.2102, 0.2724], ["H", "2i", 0.4352, 0.7712, 0.1408], ["H", "2i", 0.4652, 0.3104, 0.0924], ["H", "2i", 0.5129, 0.9602, 0.3818], ["Cu", "2i", 0.3726, 0.4951, 0.4906], ["C", "2i", 0.0281, 0.6, 0.4302], ["C", "2i", 0.0785, 0.1621, 0.2969], ["C", "2i", 0.1184, 0.3972, 0.5615], ["C", "2i", 0.1367, 1.0243, 0.3614], ["C", "2i", 0.1782, 0.2257, 0.2607], ["C", "2i", 0.1653, 0.664, 0.0676], ["C", "2i", 0.2154, 0.6269, 0.9363], ["C", "2i", 0.2504, 0.0734, 0.893], ["C", "2i", 0.2436, 0.7171, 0.1409], ["C", "2i", 0.2948, 0.9489, 0.3894], ["C", "2i", 0.3336, 0.1551, 0.2933], ["C", "2i", 0.3483, 0.637, 0.8783], ["C", "2i", 0.365, 0.7899, 0.4435], ["C", "2i", 0.3738, 0.7306, 0.0832], ["C", "2i", 0.3918, 0.0169, 0.3572], ["C", "2i", 0.407, 0.5875, 0.7386], ["C", "2i", 0.4283, 0.6876, 0.9525], ["O", "2i", 0.2797, 0.7227, 0.4544], ["O", "2i", 0.3179, 0.5599, 0.6759], ["O", "2i", 0.4589, 0.4252, 0.3073], ["O", "2i", 0.4928, 0.2698, 0.5301], ["Cl", "2i", 0.209, 0.0243, 0.7441], ["Cl", "2i", 0.2511, 0.2584, 0.8972]], "relaxed_in": "r²SCAN+rVV10", "starting_structure": "a measured one from the Crystallography Open Database"}, "ground_state": {"method": "r²SCAN+rVV10", "program": "our DFT code", "energy_above_hull_meV_per_atom": 253, "magnetic_order": "antiferromagnetic"}, "notes_on_the_results": {"notes": ["The remaining notes are on the crystal's structure and ground state.", "Its volume ends 9% smaller than in the measured structure from which it began. The calculation leaves out thermal and zero-point expansion."]}, "run_times": {"this_property": ["Our DFT code, r²SCAN+rVV10 single point with density of states (78 atoms, 3×3×3 k-mesh, 294-point k-mesh for the density of states, spin-polarised): 20 min on 16 vCPUs (AMD EPYC)."]}}